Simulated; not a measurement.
{"formula": "CuIn3P2Te2", "space_group": "P-4m2", "property": "second-order optical susceptibility", "method": {"name": "r²SCAN perturbation theory to third order, for the electrons at low frequency with the ions held, on the structure from r²SCAN+rVV10", "program": "The DFT code, with our own scripts for the figures over directions", "known_error": "The error of these figures isn't known, since our tests against measurement counted no such run."}, "notes": ["The response has local fields but no excitons, and keeps r²SCAN's own gap, which is about 0.3 eV on its k-mesh, though a mesh can miss the band edges.", "Copper's filled 3d levels lie too high in r²SCAN, which often makes the gap far too narrow, so the electrons' response may be several times too large.", "If spin–orbit coupling, which this response leaves out, makes the real gap narrower than r²SCAN's is without it, the electrons' response is probably larger, and if it closes or inverts the gap these values don't hold.", "The remaining notes are on the crystal's structure and ground state.", "The ground state's two gaps alone don't show whether spin–orbit coupling has inverted the bands.", "r²SCAN+rVV10 puts Cu's and Ag's filled d levels too high, so such a compound's gap is typically 0.6 to 1.1 eV too narrow, and can close.", "With spin–orbit coupling a gap in r²SCAN+rVV10 is usually too narrow, unless the bands are inverted, so it needn't be nearer the real one than the gap without."], "caution": "Some of these results are doubtful; see the notes after them.", "values": {"powder_d_pm_per_V": null, "largest_d_with_pump_and_harmonic_polarised_alike_pm_per_V": null}, "structure": {"cell": {"a": 4.262, "c": 12.137}, "sites": [["Cu", "1a", 0, 0, 0], ["In", "1d", 0, 0, 0.5], ["In", "2f", 0.5, 0.5, 0.2639], ["P", "2g", 0, 0.5, 0.3817], ["Te", "2g", 0, 0.5, 0.8845]], "relaxed_in": "r²SCAN+rVV10", "starting_structure": "a calculated one, made by putting other elements into a structure from the Materials Project or the Crystallography Open Database and relaxing it with the learned potential PET-OMat"}, "ground_state": {"method": "r²SCAN+rVV10", "program": "dft", "energy_above_hull_meV_per_atom": 12, "magnetic_order": "none"}, "notes_on_the_results": {"notes": ["This run failed a check, so its figures are only in these notes, as calculated, and aren't given as values. In r²SCAN+rVV10 the least direct gap is only 0.31 eV, under our limit of 0.7 eV, below which a response of third order depends strongly on the gap, and may not be converged.", "d = χ⁽²⁾/2 in pm/V, with x, y and z along a, b and c: d₃₁ = +224, and symmetry gives the rest.", "Kurtz and Perry's root mean square over orientations, as for a powder, is 190 pm/V. With the pump and its harmonic polarised alike, d reaches 259 pm/V, at θ = 55° from z and φ = 0° from x.", "The electrons' refractive index at low frequency is 3.342 for light polarised across c and 3.411 along it. Miller's ratio, the powder's d over the cube of the mean susceptibility of 10.3, is 0.172 pm/V. The run bounds its own numerical error at 0.24 pm/V in an entry of d."]}, "run_times": {"this_property": ["r²SCAN DFPT Raman tensors and χ⁽²⁾ with their ground state (8 atoms, 72 k-points, 2,400-point k-mesh for the density and further k-points of its own for the field's response): 19 min on 16 vCPUs (AMD EPYC)."]}}